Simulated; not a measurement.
{"formula": "TiSi2O6", "space_group": "C2/c", "property": "Bader charges", "method": {"name": "r²SCAN, with Bader's analysis of the density", "program": "our DFT code", "known_error": "In our tests on over 100 crystals, our DFT code's and VASP's mean charges of an element differed by 0.01 e in the median, and by about 0.3 e at most, in perchlorates, where our DFT code's match a calculation with all the electrons."}, "notes": ["Sites are numbered by element in the order of the structure's list, and are given only where an element's atoms differ by 0.05 e or more.", "A Bader charge is not an oxidation state: in a salt it's usually smaller, and in an alloy it also counts how the atoms share the space.", "Our own script averages the atoms' charges, and gives any maximum of the density on a bond between two like atoms of a non-metal or metalloid to those atoms.", "The remaining notes are on the crystal's structure and ground state.", "In a wide-gap oxide of Ti, V, Nb, Ta, Mo or W, the gap in r²SCAN is typically 0 to 15% below the measured edge of absorption, by our tests."], "structure": {"cell": {"a": 9.614, "b": 8.731, "c": 5.312, "beta": 109.92}, "sites": [["Ti", "4e", 0, 0.1084, 0.25], ["Si", "8f", 0.2017, 0.4164, 0.25], ["O", "8f", 0.1166, 0.0697, 0.6332], ["O", "8f", 0.1398, 0.2422, 0.2227], ["O", "8f", 0.1419, 0.4932, 0.9576]], "relaxed_in": "r²SCAN", "starting_structure": "a calculated one from the Materials Project"}, "values": {"mean_charges_e": {"Ti": 2.4, "Si": 3.35, "O": -1.52}, "charges_of_unlike_sites_e": {"O1": -1.47, "O2": -1.4, "O3": -1.67}, "mean_basin_volumes_Å3": {"Ti": 7.0, "Si": 2.7, "O": 15.3}}, "ground_state": {"method": "r²SCAN", "program": "our DFT code", "energy_above_hull_meV_per_atom": 24, "magnetic_order": "none"}, "run_times": {"this_property": ["Our DFT code, r²SCAN single point with Bader charges (18 atoms, 175 k-points): 8 s on 16 vCPUs (AMD EPYC)."]}}